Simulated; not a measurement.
{"formula": "Ca2AgSn", "space_group": "Fm-3m", "property": "Bader charges", "method": {"name": "r²SCAN, with Bader's analysis of the density", "program": "our DFT code", "known_error": "In our tests on over 100 crystals, our DFT code's and VASP's mean charges of an element differed by 0.01 e in the median, and by about 0.3 e at most, in perchlorates, where our DFT code's match a calculation with all the electrons."}, "notes": ["A Bader charge is not an oxidation state: in a salt it's usually smaller, and in an alloy it also counts how the atoms share the space.", "Our own script averages the atoms' charges, and gives any maximum of the density on a bond between two like atoms of a non-metal or metalloid to those atoms.", "Electrons between the atoms, as in an electride, count as an atom's unless the density has a maximum there.", "The values leave out spin–orbit coupling."], "values": {"mean_charges_e": {"Ca": 1.35, "Ag": -0.95, "Sn": -1.75}, "mean_basin_volumes_Å3": {"Ca": 15.0, "Ag": 32.3, "Sn": 43.7}}, "structure": {"cell": {"a": 7.512}, "sites": [["Ca", "8c", 0.25, 0.25, 0.25], ["Ag", "4a", 0, 0, 0], ["Sn", "4b", 0.5, 0.5, 0.5]], "relaxed_in": "r²SCAN", "starting_structure": "a calculated one from the Materials Project"}, "ground_state": {"method": "r²SCAN", "program": "our DFT code", "energy_above_hull_meV_per_atom": 25, "magnetic_order": "none"}, "run_times": {"this_property": ["Our DFT code, r²SCAN single point with Bader charges (4 atoms, 2,000 k-points): 9 s on 4 vCPUs (AMD EPYC)."]}}